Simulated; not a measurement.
{"formula": "Sr2ZnS3", "space_group": "Pnma", "property": "point defect", "of": {"defect": "Fe on Zn's site"}, "method": {"name": "HSE06 supercell at one k-point, with the atoms held where r²SCAN left them after a search in PBEsol, and corrected for its size", "program": "VASP 6.6.1, with our DFT code for the band gap and the permittivities, and pydefect 0.10.1 for the correction", "known_error": "Twelve levels of V to Ni in five semiconductors, none an oxide or halide, lay 0.2 eV too near the valence band on average and up to 0.75."}, "notes": ["Charges from +2 to −2 were calculated, in a supercell of 96 atoms whose images lie 11.8 Å apart. There, at one mean-value k-point, away from Γ, VASP relaxed 25 defect structures with PBEsol, and then, with r²SCAN, the best at each charge that the defect held. A relaxation stops, often at its first step in the second functional, once it is predicted to gain under 4 meV more in the first or 8 meV in the second, and that gain is counted. One that runs out of steps may have up to 50 meV left. The size correction (after Kumagai and Oba) uses a static permittivity of 11.5 to 12.2 by axis.", "VASP then ran HSE06 on four of the defect's structures and on the perfect cell, with the atoms held. Those are the states that were stable in r²SCAN or might become so, with any other spin that lay lowest in PBEsol but that neither of the two could hold, and the hybrid hasn't tested any other charge. The valence-band top is the perfect cell's highest level, moved by r²SCAN's step from its k-point to the true top, and the gap of 3.4 eV is HSE06's by our DFT code.", "Where Fe has a partly filled d or f shell, its levels are less sure, since its structures and spins come from semilocal functionals, and a hybrid too can misplace such a shell.", "An electron that might trap itself beside it wasn't sought. Only the nearest neighbours are listed, so longer bonds may be left out.", "The remaining notes are on the crystal's structure and ground state.", "The gap in r²SCAN is typically 20 to 30% too narrow, by our tests."], "caution": "Some of these results are doubtful; see the notes after them.", "values": {"host_band_gap_eV": 3.38, "stable_charges": [1, 0, -1], "transition_levels": [{"charges": "+1/0", "above_valence_band_eV": 1.05, "below_conduction_band_eV": 2.33}, {"charges": "0/-1", "above_valence_band_eV": 2.98, "below_conduction_band_eV": 0.4}]}, "structure": {"cell": {"a": 8.481, "b": 4.072, "c": 16.438}, "sites": [["Sr", "4c", 0.0804, 0.25, 0.2149], ["Sr", "4c", 0.2424, 0.25, 0.9579], ["Zn", "4c", 0.128, 0.25, 0.6338], ["S", "4c", 0.0061, 0.25, 0.4006], ["S", "4c", 0.1812, 0.25, 0.7737], ["S", "4c", 0.3737, 0.25, 0.5719]], "relaxed_in": "r²SCAN", "starting_structure": "a calculated one from the Materials Project"}, "ground_state": {"method": "r²SCAN", "program": "our DFT code", "energy_above_hull_meV_per_atom": 36, "magnetic_order": "none"}, "notes_on_the_results": {"notes": ["As the Fermi level rises through the gap, the defect's charge goes from +1 to 0, then −1. (+1/0) lies 1.05 eV above the valence-band top and 2.33 eV below the conduction-band bottom. (0/−1) lies 2.98 eV above the valence-band top and 0.40 eV below the conduction-band bottom.", "Counting from the valence-band top, the study from r²SCAN's energies, in the same gap, has (+1/0) at 1.46 eV; (0/−1) at 2.77 eV.", "At a charge of 0, with four unpaired electrons and 95% of the atoms' spin on one Fe, it has 4 S at 2.31 to 2.40 Å, where Zn had 4 S at 2.32 to 2.40 Å. At a charge of −1, with three unpaired electrons and 98% of the atoms' spin on one Fe, it has 4 S at 2.37 to 2.42 Å, where Zn had 4 S at 2.32 to 2.40 Å. At a charge of +1, with five unpaired electrons and 86% of the atoms' spin on one Fe, it has 4 S at 2.25 to 2.32 Å, where Zn had 4 S at 2.32 to 2.40 Å.", "In HSE06 some of the charge is in a band at a charge of −2, so that state is left out.", "HSE06 often makes so wide a gap too narrow, by a few tenths of an eV or, in the widest, by over 2 eV, so levels may lie further from one edge or both than is given, and one just inside the true gap may be missed."]}, "run_times": {"this_property": ["Our DFT code, r²SCAN single point (24 atoms, 16 k-points): 11 s on 4 vCPUs (AMD EPYC 9R45).", "Our DFT code, HSE06 single point (24 atoms, 24 k-points): 1.8 min on 32 vCPUs (AMD EPYC).", "Our DFT code, r²SCAN single point with band energies (24 atoms, 32 k-points, bands at 4 k-points): 33 s on 4 vCPUs (AMD EPYC).", "Our DFT code, r²SCAN DFPT Γ-point phonons, permittivity and Born charges with their ground state (24 atoms, 30 k-points, further k-points of its own for the field's response): 2.3 min on 16 vCPUs (AMD EPYC).", "pydefect, finite-size charge corrections, 28 runs: 2 to 4 s each on 4 vCPUs, summing to 68 s.", "Its runs, timed or not, include those on the perfect crystal, and the semilocal search for the defect's structures."]}}